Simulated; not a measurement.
{"formula": "KCO2N3", "space_group": "P2_1/c", "property": "elastic stiffness", "method": {"name": "r²SCAN, from the stresses under strains of about 1% with the atoms relaxed, at 0 K", "program": "dft", "known_error": "In our tests of r²SCAN on semiconductors and insulators without moments, the bulk modulus was typically 6% from the measured one (167 crystals), and the shear modulus 4%, mostly too high (57)."}, "notes": ["The constants are the independent ones, in Voigt's notation, with x along a and y in the plane of a and b.", "The first three moduli are a polycrystal's, as Hill's means of Reuss's and Voigt's bounds, and they give the sound speeds and the Debye temperature. The hydrostatic bulk modulus is a single crystal's, in the limit of zero pressure. The minimum conductivity is Cahill's estimate of what vibrations alone would carry in the same solid fully disordered, at high temperature, and isn't the crystal's.", "An elastically stable crystal can still have unstable vibrations.", "The remaining notes are on the crystal's structure and ground state.", "The gap in r²SCAN is typically 20 to 30% too narrow, by our tests."], "values": {"bulk_modulus_GPa": 16.7, "shear_modulus_GPa": 8.3, "young_modulus_GPa": 21.4, "poisson_ratio": 0.29, "elastically_stable": true, "elastic_constants_GPa": {"C11": 38.1, "C12": 9.7, "C13": 17.7, "C22": 17.2, "C23": 12.4, "C33": 28.3, "C44": 9.0, "C55": 11.8, "C66": 10.4, "C15": 5.7, "C25": -1.9, "C35": 3.0, "C46": 1.7}, "density_g_per_cm3": 2.01, "hydrostatic_bulk_modulus_GPa": 15.3, "bulk_modulus_bounds_GPa": [15.3, 18.1], "shear_modulus_bounds_GPa": [7.4, 9.2], "universal_anisotropy_index": 1.3, "bulk_over_shear_modulus": 2.02, "young_moduli_along_x_y_z_GPa": [24.9, 10.5, 15.4], "linear_compressibilities_along_x_y_z_per_TPa": [10.5, 46.1, 8.56], "longitudinal_sound_speed_km_per_s": 3.71, "transverse_sound_speed_km_per_s": 2.03, "mean_sound_speed_km_per_s": 2.26, "debye_temperature_K": 275, "minimum_lattice_thermal_conductivity_W_per_m_K": 0.72}, "structure": {"cell": {"a": 6.862, "b": 7.439, "c": 8.533, "beta": 108.72}, "sites": [["K", "4e", 0.1488, 0.1026, 0.3563], ["C", "4e", 0.4353, 0.0607, 0.7923], ["O", "4e", 0.1099, 0.7212, 0.4745], ["O", "4e", 0.4226, 0.6969, 0.0013], ["N", "4e", 0.2586, 0.045, 0.7265], ["N", "4e", 0.2985, 0.7014, 0.5361], ["N", "4e", 0.3635, 0.5647, 0.6429]], "relaxed_in": "r²SCAN", "starting_structure": "a calculated one from the Materials Project"}, "ground_state": {"method": "r²SCAN", "program": "dft", "energy_above_hull_meV_per_atom": 666, "magnetic_order": "none"}, "run_times": {"this_property": ["r²SCAN relaxation in a fixed cell for the elastic constants, 9 runs (28 atoms, 48 k-points): from 47 s (7 steps) to 2.7 min (8 steps) on 4 vCPUs, summing to 11 min."]}}